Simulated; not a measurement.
{"formula": "BaAg2MgV2O8", "space_group": "P-3", "property": "point defect", "of": {"defect": "O vacancy", "site": ["O", "6g", 0.0897, 0.3331, 0.6757]}, "method": {"name": "DD-RSH-CAM supercell at one k-point, with the atoms held where r²SCAN left them after a search in PBEsol, and corrected for its size", "program": "VASP 6.6.1, with our DFT code for the band gap and the permittivities, and pydefect 0.10.1 for the correction", "known_error": "Seven anion vacancies' levels were 0.2 eV from measured ones on average."}, "notes": ["The remaining notes are on the crystal's structure and ground state.", "r²SCAN puts Cu's and Ag's filled d levels too high, so such a compound's gap is typically 0.8 to 1.5 eV too narrow, and can close."], "caution": "Some of these results are doubtful; see the notes after them.", "structure": {"cell": {"a": 5.509, "c": 7.215}, "sites": [["Ag", "2d", "1/3", "2/3", 0.3175], ["Ba", "1a", 0, 0, 0], ["Mg", "1b", 0, 0, 0.5], ["V", "2d", "1/3", "2/3", 0.7489], ["O", "2d", "1/3", "2/3", 0.9815], ["O", "6g", 0.0897, 0.3331, 0.6757]], "relaxed_in": "r²SCAN", "starting_structure": "a calculated one from the Materials Cloud three-dimensional crystals database, as copied in the data set Massive Atomic Diversity"}, "values": {"host_band_gap_eV": 5.79, "stable_charges": null, "transition_levels": [{"charges": "+2/+1", "above_valence_band_eV": 2.58, "below_conduction_band_eV": 3.21}, {"charges": "+1/-1", "above_valence_band_eV": null, "below_conduction_band_eV": null}]}, "ground_state": {"method": "r²SCAN", "program": "our DFT code", "energy_above_hull_meV_per_atom": 0, "magnetic_order": "none"}, "notes_on_the_results": {"notes": ["Charges from +2 to −2 were calculated, in a supercell of 84 atoms whose images lie 9.5 Å apart. There, at one mean-value k-point, away from Γ, VASP relaxed 15 defect structures with PBEsol, and then, with r²SCAN, the best at each charge that the defect held. A relaxation stops, often at its first step in the second functional, once it is predicted to gain under 4 meV more in the first or 8 meV in the second, and that gain is counted. One that runs out of steps may have up to 50 meV left. The size correction (after Kumagai and Oba) uses a static permittivity of 10.4 to 16.7 by axis. Of two sites it is on the one that is lowest at a charge of +2, by 0.29 eV in PBEsol. Its other charges were started only there, and on another site its levels may differ.", "VASP then ran DD-RSH-CAM on five of the defect's structures and on the perfect cell, with the atoms held. Those are the states that were stable in r²SCAN or might become so, and the hybrid hasn't tested any other charge. The valence-band top is the perfect cell's highest level, moved by r²SCAN's step from its k-point to the true top, and the gap of 5.8 eV is DD-RSH-CAM's by our DFT code. DD-RSH-CAM's share of exact exchange falls from 100% at short range to 24% at long range, which is the inverse of the crystal's electronic permittivity, and is half way between at 0.3 Å. Where a band edge is made of d levels whose shell isn't full, DD-RSH-CAM's gap can be far too wide: by 1 to 3 eV in the monoxides from MnO to NiO (Liu et al., 2020, J. Phys.: Condens. Matter 32, 015502). In our tests it is 0.7 eV too wide in TiO₂, whose shell is empty, and in LiCoO₂, whose cobalt has no moment, it is 6.5 eV where HSE06 gives 4.2.", "At a charge of 0 it was run only without spin, between two states that have spin. So a lower state there may have been missed, and the level that skips it isn't settled.", "As the Fermi level rises through the gap, the defect's charge seems to go from +2 to +1, then −1. (+2/+1) lies 2.58 eV above the valence-band top and 3.21 eV below the conduction-band bottom. (+1/−1) isn't settled, and came out 3.91 eV above the valence-band top and 1.88 eV below the conduction-band bottom. It takes more than one electron at once (negative U), and there the charge 0 lies 0.13 eV higher.", "Counting from the valence-band top, the study from r²SCAN's energies, in HSE06's gap of 4.4 eV, has (+2/+1) at 2.38 eV; (+1/0) at 2.43 eV; (0/−1) at 3.51 eV. That puts (+2/+1) 2.04 eV, (+1/0) 1.99 eV and (0/−1) 0.92 eV below HSE06's conduction-band bottom.", "At a charge of +2, one O atom nearby moves 2.4 Å, into the empty site (so that the vacancy is then on that atom's site), and then has 1 V at 1.69 Å. At a charge of +1, with one unpaired electron and 82% of the atoms' spin on one V, one O atom nearby moves 2.6 Å, into the empty site (so that the vacancy is then on that atom's site), and then has 1 V at 1.74 Å. At a charge of −1, with one unpaired electron and 88% of the atoms' spin on one V, one Ag atom nearby moves 1.1 Å towards the site, and then has 3 O at 2.33 to 2.81 Å, 1 V at 2.60 Å, 1 Ag at 2.81 Å and 1 Mg at 2.82 Å, while one other Ag atom moves 0.8 Å towards the site.", "At a charge of +2, DD-RSH-CAM leaves a force of 1.6 eV/Å, net of any in the perfect cell, on an atom, so that state might gain up to some tenths of an eV by relaxing.", "At a charge of +2 and +1 the vacancy has moved from the site that is named to a neighbouring one, which may be of another kind. Only the nearest neighbours are listed, so longer bonds may be left out."]}, "run_times": {"this_property": ["Our DFT code, r²SCAN DFPT permittivity and Born charges with their ground state (14 atoms, 4×4×4 k-mesh, further k-points of its own for the field's response): 9 s on 16 vCPUs (AMD EPYC).", "Our DFT code, RPA@r²SCAN dielectric matrix at one q-point with its ground state (14 atoms, 3 k-points, 791 empty bands, 150 eV screening cutoff): 16 s on 16 vCPUs (AMD EPYC).", "Our DFT code, DD-RSH-CAM single point (14 atoms, 24 k-points): 25 s on 16 vCPUs (AMD EPYC).", "Our DFT code, DD-RSH-CAM's screened stand-in single point with band energies (14 atoms, 24 k-points, bands at 2 k-points): 42 s on 16 vCPUs (AMD EPYC).", "Our DFT code, r²SCAN single point (14 atoms, 4×4×4 k-mesh): 8 s on 4 vCPUs (AMD EPYC).", "Our DFT code, HSE06 single point with band energies (14 atoms, 24 k-points, bands at 2 k-points): 29 s on 16 vCPUs (AMD EPYC).", "Our DFT code, r²SCAN single point with band energies (14 atoms, 108 k-points, bands at 4 k-points): 10 s on 4 vCPUs (AMD EPYC).", "Our DFT code, r²SCAN DFPT Γ-point phonons, permittivity and Born charges with their ground state (14 atoms, 4×4×4 k-mesh, further k-points of its own for the field's response): 22 s on 16 vCPUs (AMD EPYC).", "Our DFT code, r²SCAN DFPT Γ-point phonons with their ground state (14 atoms, 192 k-points): 46 s on 16 vCPUs (AMD EPYC).", "pydefect, finite-size charge corrections, 19 runs: 2 to 3 s each on 4 vCPUs, summing to 45 s.", "Its runs, timed or not, include those on the perfect crystal, and the semilocal search for the defect's structures."]}}